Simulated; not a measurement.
{"formula": "C10H20I8S4", "space_group": "P-1", "property": "spin–orbit splittings at the band edges", "method": {"name": "r²SCAN with spin–orbit coupling", "program": "dft", "known_error": "In our tests on 11 semiconductors with no atom heavier than tellurium, r²SCAN's split-off energies were typically 5% under the measured ones (in Carrier and Wei, arXiv:cond-mat/0403409), while its gaps are usually too narrow, and its spin splittings have had only one test against measurement (Sakano et al., arXiv:1205.3005)."}, "notes": ["The bands, and so the gap, were made self-consistent with spin–orbit coupling, with no atom moved.", "The crystal has an inversion, which with time reversal keeps every level twofold, so no band's spins are split.", "Coordinates of k are in the reciprocal axes of the conventional cell.", "The remaining notes are on the crystal's structure and ground state.", "In a crystal of molecules, the gap in r²SCAN+rVV10 was typically 35 to 45% narrower than by G₀W₀ in our tests.", "With spin–orbit coupling a gap in r²SCAN+rVV10 is usually too narrow, so it needn't be nearer the real one than the gap without."], "structure": {"cell": {"a": 8.367, "b": 8.976, "c": 10.145, "alpha": 65.22, "beta": 79.14, "gamma": 82.7}, "sites": [["C", "2i", 0.0586, 0.1775, 0.3157], ["C", "2i", 0.1082, 0.7434, 0.7193], ["C", "2i", 0.2212, 0.3322, 0.0278], ["C", "2i", 0.3447, 0.4892, 0.7614], ["C", "2i", 0.3451, 0.4548, 0.9219], ["H", "2i", 0.0694, 0.1452, 0.4303], ["H", "2i", 0.08, 0.0662, 0.2945], ["H", "2i", 0.0976, 0.3759, 0.0035], ["H", "2i", 0.124, 0.7264, 0.8293], ["H", "2i", 0.2019, 0.8236, 0.641], ["H", "2i", 0.2458, 0.2111, 0.0242], ["H", "2i", 0.3242, 0.5693, 0.938], ["H", "2i", 0.3844, 0.3799, 0.7399], ["H", "2i", 0.4248, 0.5878, 0.6884], ["H", "2i", 0.468, 0.4055, 0.9455], ["S", "2i", 0.1423, 0.5443, 0.7085], ["S", "2i", 0.225, 0.3112, 0.213], ["I", "2i", 0.195, 0.6663, 0.4023], ["I", "2i", 0.2291, 0.8274, 0.0929], ["I", "2i", 0.2476, 0.1483, 0.6625], ["I", "2i", 0.4798, 0.0828, 0.2818]], "relaxed_in": "r²SCAN+rVV10", "starting_structure": "a measured one from the Crystallography Open Database"}, "values": {"r²SCAN_gap_without_the_coupling_eV": 2.11, "r²SCAN_gap_with_the_coupling_eV": 1.95, "valence_top_at": "zone-boundary point k = (0.5, 0, 0.5)", "conduction_bottom_at": "near k = (0.21, 0.17, −0.37)", "valence_spin_splitting_meV": 0, "valence_spin_splitting_coefficient_α_eV_Å": 0, "conduction_spin_splitting_meV": 0, "conduction_spin_splitting_coefficient_α_eV_Å": 0}, "ground_state": {"method": "r²SCAN+rVV10", "program": "dft", "energy_above_hull_meV_per_atom": 35, "magnetic_order": "none"}, "notes_on_the_results": {"notes": ["Without the coupling, the valence edge at the zone-boundary point k = (0.5, 0, 0.5) has three levels within 334 meV. With it, the second pair of levels there lies 235 meV lower than the first, and the third 433 meV lower. The closest fit to one threefold level has a split-off energy of 225 meV. That doesn't count as a value, since levels so far apart may be unrelated, and fit by chance.", "Without the coupling, the conduction edge isn't a threefold level that lies clear of the other bands, so it gets no split-off energy."]}, "run_times": {"this_property": ["r²SCAN single point, 2 runs (42 atoms): 11 s (18 k-points) and 16 s (75 k-points) on 16 vCPUs.", "r²SCAN single point with band energies, 4 runs (42 atoms, 18 k-points): from 15 s (bands at 15 k-points) to 38 s (bands at 78 k-points) on 16 vCPUs (Intel Xeon), summing to 96 s.", "r²SCAN+SOC single point with band energies (42 atoms, 18 k-points, with a search for the band edges over many further k-points): 59 s on 16 vCPUs (Intel Xeon).", "Together these used 49 vCPU-minutes."]}}